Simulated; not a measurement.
{"formula": "Rb2ThPaTe4", "space_group": "P2/m", "property": "magnetic ground state among collinear orders", "method": {"name": "r²SCAN+rVV10", "program": "dft", "known_error": "On compounds of Ce, Yb and the actinides in our tests, it told rightly whether a magnet has a net moment or is an antiferromagnet in 29 of 41, and gave moments to 30 of 43 that have no magnetic order. Its competing phases and elements may have used any of our builds. Put on one zero, their energies agreed within 0.13 meV per atom in nine of ten, but about one magnetic run in fifty ended in another state."}, "notes": ["The moments are spins alone, and a site's is that within a sphere whose radius is about 0.4 of its atom's shortest bond.", "The values with spin–orbit coupling rest on a further run, with no atom moved and the spins started along c. All the others leave it out.", "Few compounds of Pa have been made, so a missing competing phase is likelier than usual.", "A partly filled 5f shell has several states in r²SCAN, and a calculation can end in one that is up to 0.1 eV per atom above the lowest, with another gap and another ranking of the magnetic orders. In our tests, r²SCAN's volumes for metals with moments on uranium, plutonium or americium ran from 6% too small to 15% too large.", "DFT can miss strong correlation in the 5f bands of protactinium, so the real states at the Fermi level may be quite different.", "r²SCAN+rVV10 can give a metal moments that are too large, or that the real one lacks, and can choose the wrong order."], "caution": "Some of these results are doubtful; see the notes after them.", "values": {"magnetic_order": "antiferromagnetic", "kind_of_order_is_decided_in_this_method": false, "net_moment_μB_per_formula_unit": 0.0, "site_moments_μB": {"Th": [0.14, -0.14, 0.0], "Pa": [1.5, -1.5]}, "with_spin_orbit": {"sizes_of_spin_moments_μB": {"Pa": 1.37}}, "without_it_on_the_same_k_points": {"sizes_of_spin_moments_μB": {"Pa": 1.5}}, "list_of_orders": [{"order": "the ground state's order (spins opposed in none of the Pa–Pa pairs at 4.42 Å, half at 7.82 Å and all at 9.02 Å)", "energy_meV_per_magnetic_atom": -3.3}, {"order": "spins opposed in none of the Pa–Pa pairs at 4.42 Å, none at 7.82 Å and all at 9.02 Å", "energy_meV_per_magnetic_atom": -1.7}, {"order": "parallel spins", "energy_meV_per_magnetic_atom": 0}, {"order": "spins opposed in none of the Pa–Pa pairs at 4.42 Å, all at 7.82 Å and none at 9.02 Å", "energy_meV_per_magnetic_atom": 1.4}, {"order": "spins opposed in all of the Pa–Pa pairs at 4.42 Å, all at 7.82 Å and none at 9.02 Å", "energy_meV_per_magnetic_atom": 73}]}, "structure": {"cell": {"a": 7.793, "b": 4.431, "c": 9.03, "beta": 106.2}, "sites": [["Rb", "1a", 0, 0, 0], ["Rb", "1e", 0.5, 0.5, 0], ["Th", "1f", 0, 0.5, 0.5], ["Pa", "1g", 0.5, 0, 0.5], ["Te", "2m", 0.2391, 0, 0.7128], ["Te", "2n", 0.2629, 0.5, 0.2881]], "relaxed_in": "r²SCAN+rVV10", "starting_structure": "a calculated one from the Alexandria database"}, "ground_state": {"method": "r²SCAN+rVV10", "program": "dft", "energy_above_hull_meV_per_atom": 47}, "notes_on_the_results": {"notes": ["By their coarse meshes of k-points, the list's energies can be several meV off.", "The moments on protactinium are the spins alone, without the orbital moment, which opposes the spin and is usually as large or larger. The real moments on protactinium, and their order, may be quite different, and in many such metals they vanish.", "The magnetic order is undecided, since the lowest states are too close to rank with confidence. One of them has a net moment of 2.2 μB per formula unit, and the values are for another. Spins are parallel out to 4.43 Å, and opposed in half of the Pa–Pa pairs at 7.79 Å and in none at 8.86 Å. The spins form (1 0 −2) layers 4.3 Å apart, two up and two down.", "This is the lowest state found from 12 collinear starts. The list's distances and energies, per Pa, are from rougher runs with fewer k-points, on the structure relaxed from parallel spins. With the two compared states relaxed and with the full k-points, this state lies 2.8 meV per Pa below parallel spins. The list leaves out further states, from +1.5 up.", "In its magnetic order, a distortion shifts atoms by up to 0.02 Å, which is averaged out in the structure that is given."]}}